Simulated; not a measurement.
{"formula": "MnScCl6", "space_group": "C2", "property": "Bader charges", "method": {"name": "r²SCAN+U+rVV10 (U = 1.7 eV on Mn), with Bader's analysis of the density", "program": "our DFT code", "known_error": "In our tests on over 100 crystals, our DFT code's and VASP's mean charges of an element differed by 0.01 e in the median, and by about 0.3 e at most, in perchlorates, where our DFT code's match a calculation with all the electrons."}, "notes": ["Sites are numbered by element in the order of the structure's list, and are given only where an element's atoms differ by 0.05 e or more.", "A Bader charge is not an oxidation state: in a salt it's usually smaller, and in an alloy it also counts how the atoms share the space.", "Our own script averages the atoms' charges, and gives any maximum of the density on a bond between two like atoms of a non-metal or metalloid to those atoms.", "The remaining notes are on the crystal's structure and ground state.", "In our tests on five chlorides and bromides, the gap in r²SCAN with a U was up to 1.5 eV too narrow.", "r²SCAN+U+rVV10 can choose the wrong magnetic order, or give one to a crystal that really has none."], "caution": "The crystal's structure or ground state is in some doubt; see the notes after the results.", "structure": {"cell": {"a": 6.109, "b": 10.946, "c": 6.1, "beta": 107.06}, "sites": [["Mn", "2a", 0, 0, 0], ["Sc", "2a", 0, 0.6742, 0], ["Cl", "4c", 0.225, 0.8346, 0.2424], ["Cl", "4c", 0.2385, 0.006, 0.773], ["Cl", "4c", 0.2518, 0.651, 0.7536]], "relaxed_in": "r²SCAN+U+rVV10 (U = 1.7 eV on Mn)", "starting_structure": "a calculated one from the Open Quantum Materials Database"}, "values": {"mean_charges_e": {"Mn": 1.61, "Sc": 2.01, "Cl": -0.6}, "charges_of_unlike_sites_e": {"Cl1": -0.64, "Cl2": -0.55, "Cl3": -0.62}, "mean_basin_volumes_Å3": {"Mn": 9.4, "Sc": 9.6, "Cl": 29.3}}, "ground_state": {"method": "r²SCAN+U+rVV10", "program": "our DFT code", "energy_above_hull_meV_per_atom": 19, "magnetic_order": "ferromagnetic", "kind_of_order_is_decided_in_this_method": false}, "notes_on_the_results": {"notes": ["The remaining notes are on the crystal's structure and ground state.", "The magnetic order is undecided, since the lowest states are too close to rank with confidence.", "The gap depends on the order: in r²SCAN+U+rVV10 and on the same k-points, another state, with opposed spins and no net moment, has a gap that is 0.13 eV wider."]}, "run_times": {"this_property": ["Our DFT code, r²SCAN+U+rVV10 single point with Bader charges (8 atoms, 192 k-points, spin-polarised): 20 s on 16 vCPUs (AMD EPYC)."]}}